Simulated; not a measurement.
{"formula": "Cu2C3N3H5I2", "space_group": "P-1", "property": "surface energy and band edges", "of": {"face": "(1 0 2)", "termination": "H, with CN at 0.10 Å beneath it as cut"}, "method": {"name": "r²SCAN+rVV10 on a slab, with HSE06 for the band edges that are marked so", "program": "dft", "known_error": "In our tests on ten faces, ionisation energies were on average 0.4 eV off in HSE06 and 0.8 in r²SCAN, and up to 1.1 and 1.7 too low (MgO), and seven faces' affinities 0.3 and 0.4 eV off on average, and up to 0.9 and 1.2; the surface energy is untested."}, "notes": ["The band edges are the crystal's own, and leave out the face's states in the gap.", "Layers, chains or molecules can stay where the learned potential left them, with forces under the limit, so the outer atoms' moves are unsure.", "The cut breaks 1.3 Cu–I (2.70 Å), 1.3 Cu–N (2.00 Å), 1.3 C–C (1.38 Å) and 1.3 N–N (1.34 Å) bonds per nm², besides 0.7 Cu–Cu (2.54 Å) contacts, for the two new faces together.", "The slab is bare and stoichiometric. A learned potential (PET-OMat) chose its cut and starting positions, from which r²SCAN+rVV10 relaxed it, with its middle held. A reconstruction may have been missed.", "The values leave out spin–orbit coupling.", "The remaining notes are on the crystal's structure and ground state.", "r²SCAN binds monovalent Cu in halides too weakly against divalent Cu and the metal, by 0.3 to 0.5 eV for each Cu atom in our tests against measurement. So it makes the real CuCl, CuBr and CuI unstable, and halides with less Cu too stable.", "r²SCAN+rVV10 puts Cu's and Ag's filled d levels too high, so such a compound's gap is typically 0.6 to 1.1 eV too narrow, and can close."], "caution": "Some of these results are doubtful; see the notes after them.", "structure": {"cell": {"a": 7.745, "b": 8.319, "c": 8.13, "alpha": 115.98, "beta": 97.9, "gamma": 105.73}, "sites": [["Cu", "2i", 0.0944, -0.0126, 0.1316], ["Cu", "2i", 0.3445, 0.0102, 0.9377], ["C", "2i", -0.0006, 0.3454, 0.6275], ["C", "2i", 0.1684, 0.7255, 0.51], ["C", "2i", 0.2902, 0.2656, 0.61], ["N", "2i", 0.0003, 0.1157, 0.3545], ["N", "2i", 0.0986, 0.2434, 0.5375], ["N", "2i", 0.1627, 0.8647, 0.6746], ["H", "2i", 0.0544, 0.4562, 0.7764], ["H", "2i", 0.2899, 0.6868, 0.5001], ["H", "2i", 0.3005, 0.1243, 0.5468], ["H", "2i", 0.3257, 0.3306, 0.765], ["H", "2i", 0.3843, 0.3577, 0.5711], ["I", "2i", 0.2331, 0.3052, 0.1072], ["I", "2i", 0.3428, 0.8327, 0.1316]], "relaxed_in": "r²SCAN+rVV10", "starting_structure": "a measured one from the Crystallography Open Database", "slab": {"atoms": 180, "thickness_A": 16.9, "surface_cell": {"a": 8.32, "b": 18.46, "gamma": 88.0}}}, "values": {"surface_energy_J_per_m2": null, "ionisation_energy_eV": 4.9, "electron_affinity_eV": 2.73, "ionisation_energy_hse06_eV": 5.6, "electron_affinity_hse06_eV": 2.29, "gap_at_face_eV": 1.46, "empty_surface_states_below_conduction_bottom_eV": 0.71, "tensile_surface_stress_averaged_over_directions_N_per_m": 0.0, "outer_atoms_move_out_from_slab_middle_A": {"H": -0.45}}, "ground_state": {"method": "r²SCAN+rVV10", "program": "dft", "energy_above_hull_meV_per_atom": 226, "magnetic_order": "none"}, "notes_on_the_results": {"notes": ["Relaxed in a learned potential, the crystal would itself distort in this face's cell. That may have lowered the surface energy by up to 0.06 J/m², so it isn't given as a value. The slab's free planes may have distorted too, so its other values are less sure.", "Relaxing forms new C–H bonds of 1.10 Å.", "It moves H atoms by up to 4.4 Å, so the values are of a face that has rearranged, and may no longer end as it was cut."]}, "run_times": {"this_property": ["The learned potential PET-OMat, first guess at the structure, which DFT may not use (30 atoms): 24 s on 4 vCPUs (AMD EPYC).", "The learned potential PET-OMat, screening and relaxations of candidate slabs, 3 runs (at most 128 atoms): from 4.7 min (1 face) to 28 min (14 faces) on 16 vCPUs, summing to 39 min.", "r²SCAN+rVV10 relaxation in a fixed cell, 4 runs (cell with vacuum): from 2.8 min (180 atoms, 2 k-points, 16 steps) to 5.5 min (120 atoms, 2 k-points, 29 steps) on 16 vCPUs, summing to 16 min.", "r²SCAN+rVV10 single point, 9 runs: from 8 s (30 atoms, 36 k-points) to 2.4 min (120 atoms, 6 k-points, cell with vacuum) on 16 vCPUs, summing to 8.3 min.", "r²SCAN+rVV10 single point with band energies, 3 runs: from 11 s (30 atoms, 3×3×3 k-mesh, bands at 1 k-point) to 5.5 min (150 atoms, 6 k-points, bands at 14 k-points, cell with vacuum) on 16 vCPUs (Intel Xeon), summing to 10 min.", "HSE06 single point with band energies (30 atoms, 3×3×3 k-mesh, bands at 4 k-points): 40 s on 32 vCPUs (Intel Xeon).", "HSE06 single point, 2 runs (cell with vacuum): 1.7 min (120 atoms, 2 k-points) and 2.6 min (90 atoms, 4 k-points) on 16 vCPUs (AMD EPYC).", "Together these used 21 vCPU-hours.", "These runs were for 2 cuts of its faces together."]}}